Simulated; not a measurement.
{"formula": "Sr4N2S", "space_group": "Cmcm", "property": "spin–orbit splittings at the band edges", "method": {"name": "r²SCAN with spin–orbit coupling", "program": "dft", "known_error": "In our tests on 11 semiconductors with no atom heavier than tellurium, r²SCAN's split-off energies were typically 5% under the measured ones (in Carrier and Wei, arXiv:cond-mat/0403409), while its gaps are usually too narrow, and its spin splittings have had only one test against measurement (Sakano et al., arXiv:1205.3005)."}, "notes": ["The bands, and so the gap, were made self-consistent with spin–orbit coupling, with no atom moved.", "The crystal has an inversion, which with time reversal keeps every level twofold, so no band's spins are split.", "Coordinates of k are in the reciprocal axes of the conventional cell."], "values": {"r²SCAN_gap_without_the_coupling_eV": 0.86, "r²SCAN_gap_with_the_coupling_eV": 0.86, "valence_top_at": "zone-boundary point k = (0, 1, 0)", "conduction_bottom_at": "Γ", "valence_spin_splitting_meV": 0, "valence_spin_splitting_coefficient_α_eV_Å": 0, "conduction_spin_splitting_meV": 0, "conduction_spin_splitting_coefficient_α_eV_Å": 0}, "structure": {"cell": {"a": 3.93, "b": 12.969, "c": 12.75}, "sites": [["Sr", "4a", 0, 0, 0], ["Sr", "4c", 0, 0.4435, 0.25], ["Sr", "8f", 0, 0.2666, 0.6059], ["N", "8f", 0, 0.3625, 0.0683], ["S", "4c", 0, 0.1082, 0.25]], "relaxed_in": "r²SCAN", "starting_structure": "a calculated one from the Alexandria database"}, "ground_state": {"method": "r²SCAN", "program": "dft", "energy_above_hull_meV_per_atom": 28, "magnetic_order": "none"}, "notes_on_the_results": {"notes": ["Without the coupling, neither edge is a threefold level that lies clear of the other bands, so no split-off energy is given.", "The remaining notes are on the crystal's structure and ground state.", "At its size, the gap in r²SCAN is typically 20 to 40% too narrow, by our tests, and can be under half the real one."]}, "run_times": {"this_property": ["r²SCAN+SOC single point with band energies (14 atoms, 81 k-points, with a search for the band edges over many further k-points): 18 s on 16 vCPUs (AMD EPYC)."]}}